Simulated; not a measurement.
{"formula": "HfO2", "space_group": "Pca2_1", "property": "point defect", "of": {"defect": "Sc on Hf's site"}, "method": {"name": "r²SCAN supercell at one k-point, searched from several starting structures in PBEsol, relaxed in VASP, given its energies by single points in our DFT code, corrected for its size, and set against HSE06's band edges, with VASP's changes of energy in a larger supercell of 192 atoms", "program": "VASP 6.6.1 for the supercells' structures, with our DFT code for their energies, our DFT code for the band edges and the permittivity, and pydefect 0.10.1 for the correction", "known_error": "Twenty-four acceptors' levels were 0.26 eV from measured ones on average, and mostly too deep, and localised holes were up to 0.8 eV too deep; formation energies were 0.5 eV off for Schottky and Frenkel pairs, nearly all in halides, and a like calculation of neutral oxygen vacancies was 0.8 eV off; those tests had no larger supercell, with which 21 acceptors' error fell from 0.22 to 0.16 eV. All those tests but the oxygen vacancies' had VASP's energies for the supercells, and not our DFT code's. The cells weren't relaxed again in our DFT code, which would usually change the energies only slightly. A capture's relaxation and emission peak are more sensitive to that."}, "notes": ["Charges from +1 to −1 were calculated, in a supercell of 96 atoms whose images lie 10.5 Å apart. There, at one mean-value k-point, away from Γ, VASP relaxed 25 defect structures with PBEsol, and then, with r²SCAN, the best at each charge that the defect held. A relaxation stops, often at its first step in the second functional, once it is predicted to gain under 4 meV more in the first or 8 meV in the second, and that gain is counted. One that runs out of steps may have up to 50 meV left. The size correction (after Kumagai and Oba) uses a static permittivity of 19 to 24 by axis.", "Where Sc has a partly filled d or f shell, its levels are less sure, since r²SCAN misplaces such a shell.", "The remaining notes are on the crystal's structure and ground state.", "The gap in r²SCAN is typically 20 to 30% too narrow, by our tests."], "caution": "Some of these results are doubtful; see the notes after them.", "structure": {"cell": {"a": 5.247, "b": 5.031, "c": 5.06}, "sites": [["Hf", "4a", 0.0325, 0.233, 0], ["O", "4a", 0.133, 0.43, 0.3602], ["O", "4a", 0.2321, 0.9611, 0.7499]], "relaxed_in": "r²SCAN", "starting_structure": "a calculated one from the Materials Project"}, "values": {"host_band_gap_eV": 6.08, "stable_charges": [1, 0, -1], "transition_levels": [{"charges": "+1/0", "above_valence_band_eV": null, "below_conduction_band_eV": null}, {"charges": "0/-1", "above_valence_band_eV": 0.93, "below_conduction_band_eV": 5.16, "kind": "hole localised at the defect"}], "formation_energy_with_fermi_level_at_valence_band_top_eV": {"+1": 0.81, "0": 1.6, "-1": 2.53}, "formation_energy_with_fermi_level_in_mid_gap_eV": -0.51, "growth_for_these_energies": {"favours_the_defect": "most", "chemical_potentials_from_elements_at_0_K_eV": {"Sc": -7.99, "Hf": -9.14}, "in_equilibrium_with": ["O₂ gas at 1000 K and 1 bar", "solid Sc₂O₃ from the Materials Project"]}, "unpaired_electrons": {"+1": 0, "0": 1, "-1": 0}, "capture_of_a_carrier": {"charge_before": 0, "captures": "electron", "zero_phonon_line_eV": 5.16, "relaxation_energy_eV": 1.13, "mean_phonon_energy_meV": 52, "huang_rhys_factor": 21.8, "classical_barrier_to_nonradiative_capture_eV": 3.6, "emission_peak_if_radiative_eV": 4.03, "emission_width_at_300_K_eV": 0.65}}, "ground_state": {"method": "r²SCAN", "program": "our DFT code", "energy_above_hull_meV_per_atom": 20, "magnetic_order": "none"}, "notes_on_the_results": {"notes": ["Aligned by the mean electrostatic potential, HSE06's valence-band top lies 0.71 eV below r²SCAN's, and its conduction-band bottom 0.47 eV above r²SCAN's, whose gap is 4.90 eV with the supercell's settings. These values leave out spin–orbit coupling, which narrows the ground state's gap by 0.05 eV. Unless it is said below, a deep level stays put while those edges move, so its depth changes by that edge's shift.", "The formation energies and levels are from single points in our DFT code with r²SCAN, at the same k-point, on the structures that VASP relaxed: the perfect cell's and the defect's at charges of +1, 0 and −1, and also as the trapped hole distorts it. The elements' energies are our DFT code's too, as the chemical potentials are. The structures, the spins, the orbitals that decide which states count, the changes in the larger supercell and the relaxation that follows a capture are VASP's. So are r²SCAN's own gap and band edges above, and the energy by which the perfect crystal traps a carrier, which therefore compares only roughly with the energies here.", "With r²SCAN, VASP also relaxed the states that are stable or nearly so in a larger supercell, of 192 atoms whose images lie 14.3 Å apart, and corrected them likewise. That changed their energies by −0.01 eV at +1, +0.01 eV at 0 with the hole trapped and +0.02 eV at −1. The results include those changes, while the structures, the relaxation that follows a capture and any other state's energy are the first cell's. Counting from the valence-band top, the first cell alone gave (+1/0) unsettled at 0.77 eV; (0/−1) at 0.92 eV.", "The level (+1/0) isn't settled, since if the localised hole comes out too deep, it comes out too near the valence band. The crossing (+1/−1) doesn't depend on that, and lies 0.86 eV above the valence-band top. At the level (0/−1) the hole is localised on a single O (one with 2 Hf and 1 Sc neighbours). Its energy is taken from the orbital that it empties, in the distorted cell with that orbital filled, since r²SCAN would spread it out, and moves with the valence-band top from r²SCAN to HSE06.", "At a charge of −1, it has 7 O at 2.06 to 2.34 Å, where Hf had 7 O at 2.03 to 2.24 Å. At a charge of +1, it has 7 O at 2.01 to 2.29 Å, where Hf had 7 O at 2.03 to 2.24 Å, and lies 0.3 Å off the site, and one O atom has moved 0.9 Å off its site. At a charge of 0 the defect has the localised hole. 69% of its orbital is on one O, with 9% on another O nearby. The first O's bond to Sc, of 2.06 Å, lengthens by 0.10 Å, and its 2 bonds to Hf, of 2.09 Å, lengthen by 0.14 Å.", "At a charge of 0 the defect can capture an electron from the conduction-band bottom, which frees 5.16 eV. The atoms then move, by 2.7 amu^½ Å in mass-weighted distance, and give 1.13 eV to phonons, so the emission peaks at 4.03 eV. Of that relaxation, 0.32 eV is the correction for the cell's size, mostly for the ions' polarisation beyond it. The motion and its forces are only those within the cell. By the forces that set off that motion, the phonons' mean energy is 52 meV, and so the Huang–Rhys factor is 22. That makes the band 0.57 eV wide at half its height in the cold, and 0.65 eV at 300 K. The two states' parabolas cross 3.6 eV up, which is the classical barrier to capture without light. Any error in HSE06's gap passes into these energies. Stiff modes rule the phonons' mean energy, so the Huang–Rhys factor is a lower bound. The electron is taken from its band's edge, though by this method it first traps itself in this crystal, by 0.36 eV, which would lower the zero-phonon line by as much. In our tests in GaN, this method's emission peaks were 0.15 to 0.9 eV too low.", "By this method a hole also traps itself in the perfect crystal, by 0.57 eV, so no more than the rest of its depth binds it to the defect.", "These numbers aren't settled, and are only for information. Counted from the valence-band top, the runs put the level (+1/0) at 0.79 eV.", "O₂ is taken as no richer than at 1000 K and 1 bar, and all else is at 0 K. With the Fermi level less than 3.55 eV below the conduction-band bottom its energy is below zero, so it would form until it had pushed the Fermi level back.", "The charge 0 is stable by only 0.07 eV, which is within this method's error, so it may not be stable at all. This Sc has no valence electron left to give once the defect's charge is −1, so at +1 the further holes are on the host's atoms, some of which may have formed a new bond. Only the nearest neighbours are listed, so longer bonds may be left out. HSE06 often makes so wide a gap too narrow, by a few tenths of an eV or, in the widest, by over 2 eV, so levels may lie further from one edge or both than is given, and one just inside the true gap may be missed. The edges' error also passes into the formation energies of charged states, and of those with a shallow or localised carrier.", "The remaining notes are on the crystal's structure and ground state.", "The crystal lies 20 meV per atom above another structure of this formula, a measured one (COD 1528988) in space group P2_1/c."]}, "run_times": {"this_property": ["Our DFT code, r²SCAN single point, 6 runs: from 13 s (12 atoms, 96 k-points) to 4.3 min (96 atoms, 1 k-point, spin-polarised) on 4 vCPUs, summing to 11 min.", "Our DFT code, HSE06 single point with band energies (12 atoms, 36 k-points, bands at 10 k-points): 60 s on 16 vCPUs (AMD EPYC).", "Our DFT code, r²SCAN single point with band energies, 2 runs (12 atoms, 128 k-points): 17 s (bands at 4 k-points) and 42 s (bands at 18 k-points) on 4 vCPUs.", "Our DFT code, r²SCAN DFPT Γ-point phonons, permittivity and Born charges with their ground state (12 atoms, 96 k-points, further k-points of its own for the field's response): 32 s on 16 vCPUs (AMD EPYC).", "pydefect, finite-size charge corrections, 37 runs: 1 to 7 s each on 4 vCPUs, summing to 81 s.", "Its runs, timed or not, include those on the perfect crystal, and any on an element, but not those behind its hull of competing phases."]}}